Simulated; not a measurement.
{"formula": "KLiV2O6", "space_group": "C2/c", "property": "refractive index and optical absorption", "method": {"name": "r²SCAN by independent particles, moved to HSE06's gap, without excitons, local fields, phonons or spin–orbit coupling", "program": "dft", "known_error": "In our tests on 54 crystals with direct gaps over 1.2 eV, it missed the refractive index measured below the gap by 3% on average, while Abbe numbers were about a quarter too high, and absorption near the edge was often only half the measured."}, "notes": ["The onsets share the error of HSE06's gap. In our tests on 35 oxides of early transition metals to which it gave over 4 eV, HSE06's gap was always wider than the measured one, mostly an edge of absorption, by 1.0 eV on average.", "Coordinates of k are in the reciprocal axes of the conventional cell.", "The remaining notes are on the crystal's structure and ground state.", "In a chromate or an alkali metal's vanadate, the gap in r²SCAN can be too wide, as four were by 15 to 23% in our tests."], "structure": {"cell": {"a": 10.039, "b": 11.16, "c": 5.823, "beta": 110.45}, "sites": [["K", "4e", 0, 0.1096, 0.25], ["Li", "4e", 0, 0.7795, 0.25], ["V", "8f", 0.183, 0.4199, 0.1745], ["O", "8f", 0.0993, 0.2947, 0.0654], ["O", "8f", 0.1432, 0.1035, 0.7295], ["O", "8f", 0.1438, 0.4702, 0.4382]], "relaxed_in": "r²SCAN", "starting_structure": "a calculated one from the Alexandria database"}, "values": {"refractive_index_at_long_wavelengths": 1.86, "electronic_permittivity": 3.46, "refractive_index_at_589_nm": 1.91, "refractive_index_at_589_nm_by_polarisation": {"at 17° from c": 1.85, "along b": 1.92, "at 38° from a": 1.97}, "birefringence_at_long_wavelengths": 0.113, "birefringence_at_589_nm": 0.117, "abbe_number": 23, "onset_of_direct_absorption_at_1_per_μm_eV": 4.63, "onset_above_band_gap_eV": 0.06, "onset_of_direct_absorption_at_10_per_μm_eV": 4.77, "direct_absorption_at_589_nm_per_μm": 0, "efficiency_of_an_ideal_solar_cell_0.5_μm_thick_by_direct_absorption_percent": 0.0}, "ground_state": {"method": "r²SCAN", "program": "dft", "energy_above_hull_meV_per_atom": 19, "magnetic_order": "none"}, "notes_on_the_results": {"notes": ["Every transition is moved up by 1.20 eV, which makes the least direct gap 4.63 eV, as in HSE06. The band gap in HSE06 is 4.57 eV, and without phonons nothing is absorbed between the two.", "The transition across r²SCAN's least direct gap, at a point near k = (0.09, 1, −0.14), is weak: its Kane energy 2|p|²/m is 0.13 eV, as a mean over polarisations. The first transition at that point whose mean Kane energy is 1 eV or more lies 1.51 eV higher.", "The polarisations' onsets lie close together: their spread, from where one reaches 1 per μm to where all do, is 0.08 eV.", "Up to 12 eV, the mean ε₂, smoothed by 0.1 eV, has 6 peaks, of which the lowest in energy and the most prominent are 4.4 at 5.3 eV, 4.9 at 5.9 eV, 5.0 at 9.0 eV and 3.7 at 10.3 eV."]}, "run_times": {"this_property": ["HSE06 single point with band energies (20 atoms, 24 k-points, bands at 6 k-points): 15 s on 16 vCPUs (Intel Xeon).", "r²SCAN single point with independent-particle optics (20 atoms, 60 k-points, 30-point k-mesh for the optics, 158 bands, k·p interpolation between the k-points): 87 s on 4 vCPUs (Intel Xeon).", "r²SCAN single point with independent-particle optics (20 atoms, 60 k-points, 1 k-point for the optics, 53 empty bands): 36 s on 4 vCPUs (Intel Xeon).", "Together these used 12 vCPU-minutes."]}}